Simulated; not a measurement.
{"what": "The passage of one Y atom through monolayer InSe with one Se vacancy in the upper face.", "series": ["Metals through monolayer InSe with one Se vacancy in the upper face (the metal changes)", "Y through openings in monolayer InSe (the opening changes)", "Y through sheets with one chalcogen vacancy in the upper face (the sheet changes)"], "method": "Plane-wave PAW DFT in our DFT code, with a smooth cutoff about 450 eV, Gaussian smearing of 0.01 eV, a dipole correction and a search for lower electronic states at each minimum and top. Structures, and every value that names no other method, are from r²SCAN+rVV10 on Γ alone, at its own lattice constant. The values of HSE06+rVV10, rev-vdW-DF2, RPBE are single points at those structures, and not their own minima or saddles. HSE06's rVV10 has our DFT code's own fitted damping. RPBE has no dispersion. Each value under energies includes the change that r²SCAN+rVV10 gave on a Γ-centred 3×3 k-mesh. The periodic cell is neutral, with one guest, and the sheet free-standing, with no substrate, metal film or field. Energies are static, with no zero-point or thermal terms, and with collinear spin and no spin–orbit coupling.", "search": "The learned potential PET-MAD-S 1.6 proposed the structures: it dropped the atom on up to ten spots of each face (or of one, where they're alike) and put it at 16 random places in the sheet, all within 2.9 Å of the defect's middle, and relaxed 13 ways through, of which 3 had their minima relaxed in DFT. The minima and tops given here were then relaxed in r²SCAN+rVV10, with every atom free and the cell fixed, the tops by a climbing elastic band. The atom was also dropped into the widest channel in r²SCAN+rVV10 itself. The path is the lowest over all those hops, which may be joined through copies by symmetry. Hops that looked far lower than the highest weren't climbed. No path was tried on which the atom stays behind in place of one of the sheet's, so a lower route may exist. Bands were split at their relaxed dips, which then count as stops. The landings and the path were chosen on the coarser k-mesh. In choosing the deepest minimum, three more within 0.15 eV of the lowest were also compared on the finer one.", "lab_check": "The barriers are unchecked, as we found no measured one for a metal's passage through a known opening. Against related measurements, mostly on supported sheets or bulk crystals, r²SCAN+rVV10 missed two of our marks. Taking a top under the free atom's energy plus 0.3 eV as passable, it gave 4 of 5 reported outcomes (3 of them inferred with DFT's help), but not the only one that was blocked, Au at bilayer silica. For K on graphene it gave a binding 46% (0.46 eV) stronger, and a height just over 7% lower, than those on graphite, against marks of 25% and 7%. It met our marks on 6 bond lengths in graphene's holes (1.2% off on average; 4 are EXAFS fits of N-doped carbon powders) and on adatoms' sites and magnetism (5 of 6 right, but not Co's site).", "known_errors": "The search can miss a lower path or minimum. A second one, with other random starts and twice the effort, moved 5 of 58 random cases' barriers by over 0.1 eV: one down by 0.4 eV (53%), and four up by 8 to 14%. Another learned potential led DFT to a barrier over 0.1 eV lower in 2 of 27 (by 4 to 5%), and to such a deeper minimum in 1 of 28 (by 7% of its binding). Cells about twice as large moved 10 barriers by 0.05 eV on average (1.5% of their mean, but 45% of the smallest), and their binding energies by up to 7%, though the cases that depend most on the k-mesh weren't among them. In 4 cases VASP, on the same structures, differed by up to 0.02 eV in the barrier (at most 8%) and up to 0.13 eV in the binding energy (29% of that one).", "definitions": "A minimum counts if the guest has pulled none of the sheet's atoms from its place and lies within 3.7 Å of the defect's axis, or else only where no other was found. A landing is the lowest such one that an atom dropped from that side relaxed into, which can lie within the sheet, or at which the proposed paths stopped at over 3.2 Å from the middle on that side, if the way from there has the same top. A barrier is the path's top over that landing, so it leaves out the energy to get away again afterwards. The binding energy is the free atom's and the empty sheet's, less that of the deepest minimum that counts, which needn't lie on the path. A height is over the sheet's middle plane, as that lies about the atom. The solid metal is hcp Y. An atom is out of its place if it has lost over half of its bonds or, except at a landing, if the guest has taken its site. Such exchanges weren't searched for, and can lie much deeper. A stop at which one of the sheet's atoms has crossed to the other face is no landing.", "doubts": ["Some of these results are doubtful; see the notes after them."], "empty_sheet": {"cell": "In32Se31", "unstrained_lattice_constant_A": 4.007, "faces_are_alike": false, "widest_straight_channel_radius_to_the_nuclei_A": 2.16, "cell_moment_muB": {"r²SCAN+rVV10": 0.0, "HSE06+rVV10": 0.0, "rev-vdW-DF2": 0.0, "RPBE": 0.0}, "highest_filled_and_lowest_empty_level_from_the_upper_vacuum_eV": {"r²SCAN+rVV10": [-5.92, -4.2], "HSE06+rVV10": [-6.11, -4.07]}, "about": "This is the lowest form that was found from starts near the plain cut. One whose atoms have hopped to other sites could be lower.", "largest_move_as_the_opening_relaxed_A": 0.35}, "free_atom_moment_muB": {"r²SCAN+rVV10": 1.0, "HSE06+rVV10": 1.0, "rev-vdW-DF2": 1.0, "RPBE": 1.0}, "outcome": "A trap lies on the path, out of which the atom has to climb about 1.5 eV in r²SCAN+rVV10, more than the barrier from above. On the way from below the atom meets a trap, out of which it has to climb about 2.0 eV in r²SCAN+rVV10, more than the barrier from that side.", "energies": {"barrier_from_above_eV": {"r²SCAN+rVV10": 0.81, "HSE06+rVV10": 0.75, "rev-vdW-DF2": 0.7, "RPBE": 1.01}, "barrier_from_below_eV": {"r²SCAN+rVV10": 0.6, "HSE06+rVV10": 0.55, "rev-vdW-DF2": 0.77, "RPBE": 1.06}, "binding_energy_eV": {"r²SCAN+rVV10": 4.16, "HSE06+rVV10": 4.15, "rev-vdW-DF2": 3.92, "RPBE": 3.3}, "top_over_the_free_atom_eV": {"r²SCAN+rVV10": -3.35, "HSE06+rVV10": -3.4, "rev-vdW-DF2": -3.22, "RPBE": -2.28}, "deepest_minimum_over_the_solid_metal_eV": {"r²SCAN+rVV10": 0.18}, "top_over_the_solid_metal_eV": {"r²SCAN+rVV10": 0.98}, "deepest_minimum_over_an_adatom_on_the_perfect_sheet_eV": {"r²SCAN+rVV10": -0.65, "HSE06+rVV10": -0.67, "rev-vdW-DF2": -0.38, "RPBE": -0.27}, "top_over_an_adatom_on_the_perfect_sheet_eV": {"r²SCAN+rVV10": 0.15, "HSE06+rVV10": 0.08, "rev-vdW-DF2": 0.32, "RPBE": 0.75}}, "agreement": {"barrier_from_above": "The 4 functionals span 0.31 eV (38% of r²SCAN+rVV10's value), and agree on the sign.", "binding_energy": "The 4 functionals span 0.86 eV (21% of r²SCAN+rVV10's value), and agree on the sign.", "top_over_the_free_atom": "The 4 functionals span 1.12 eV (33% of r²SCAN+rVV10's value), and agree on the sign."}, "landing_from_above": {"height_A": 3.35, "nearest_neighbours_A": {"Se": [2.8, 2.8], "In": [2.98, 2.98, 3.34]}, "guest_hirshfeld_moment_muB": 0.42, "guest_bader_charge_e": 1.54, "largest_move_of_a_sheet_atom_A": 0.54, "cell_moment_muB": {"r²SCAN+rVV10": 1.0, "HSE06+rVV10": 1.0, "rev-vdW-DF2": 1.0, "RPBE": 1.0}, "highest_filled_and_lowest_empty_level_from_the_upper_vacuum_eV": {"r²SCAN+rVV10": [-4.71, -4.03], "HSE06+rVV10": [-4.85, -3.95]}}, "landing_from_below": {"height_A": -3.62, "nearest_neighbours_A": {"Se": [2.67, 2.69, 2.72], "In": [3.0, 3.4]}, "guest_hirshfeld_moment_muB": 0.16, "guest_bader_charge_e": 1.71, "sheet_bonds_opened": ["In–Se from 2.65 to 3.18 Å", "In–Se from 2.65 to 3.63 Å"], "largest_move_of_a_sheet_atom_A": 0.95, "cell_moment_muB": {"r²SCAN+rVV10": 1.0, "HSE06+rVV10": 1.0, "rev-vdW-DF2": 1.0, "RPBE": 1.0}, "highest_filled_and_lowest_empty_level_from_the_upper_vacuum_eV": {"r²SCAN+rVV10": [-4.91, -4.5], "HSE06+rVV10": [-5.01, -4.44]}}, "top_of_the_path": {"height_A": 1.27, "nearest_neighbours_A": {"Se": [2.88, 2.88], "In": [3.09, 3.14, 3.14, 3.17]}, "guest_hirshfeld_moment_muB": 0.24, "guest_bader_charge_e": 1.7, "largest_move_of_a_sheet_atom_A": 2.55, "cell_moment_muB": {"r²SCAN+rVV10": 1.0, "HSE06+rVV10": 1.0, "rev-vdW-DF2": 1.0, "RPBE": 1.0}, "highest_filled_and_lowest_empty_level_from_the_upper_vacuum_eV": {"r²SCAN+rVV10": [-5.11, -4.63], "HSE06+rVV10": [-5.25, -4.57]}, "energy_of_bending_the_sheet_alone_eV": 3.16}, "lower_minimum_with_an_atom_of_the_sheet_out_of_its_place": {"under_the_deepest_that_counts_eV": 1.29, "height_A": -1.86, "from_the_axis_A": 2.4, "nearest_neighbours_A": {"Se": [2.7, 2.7, 2.71], "In": [3.07, 3.49]}, "sheet_bonds_opened": ["In–Se from 2.65 to 4.52 Å", "In–Se from 2.68 to 4.29 Å", "In–Se from 2.68 to 4.30 Å", "In–Se from 2.65 to 4.59 Å", "In–Se from 2.65 to 4.59 Å"], "sheet_bonds_made": ["In–In from 3.41 to 2.73 Å", "In–Se from 4.66 to 2.82 Å", "In–In from 3.40 to 2.73 Å", "In–Se from 4.64 to 2.64 Å", "In–Se from 4.64 to 2.64 Å"]}, "path": {"about": "From above to below, in r²SCAN+rVV10, without the finer mesh. Energies count from the landing from above, and the images' include the smearing's entropy.", "steps": [{"minimum_eV": 0.0, "height_A": 3.35, "nearest_neighbours_A": {"Se": [2.8, 2.8], "In": [2.98, 2.98, 3.34]}}, {"hop": "climbed", "top_eV": 0.6, "images_height_A": [3.35, 3.47, 3.71, 3.39, 3.07, 2.64, 2.7, 2.18], "images_eV": [0.0, 0.08, 0.11, 0.6, 0.09, -0.06, -0.18, -0.39], "images_cell_moment_muB": [1.0, 1.0, 1.0, 1.0, 1.0, 1.0, 1.0, 1.0]}, {"minimum_eV": -0.39, "height_A": 2.18, "nearest_neighbours_A": {"Se": [2.62, 2.69, 2.85], "In": [3.07, 3.28, 3.41, 3.5]}}, {"hop": "climbed", "top_eV": 0.18, "images_height_A": [2.18, 2.36, 2.49, 2.26, 2.13, 2.07], "images_eV": [-0.39, -0.12, -0.06, 0.18, 0.03, -0.03], "images_cell_moment_muB": [1.0, 1.0, 1.0, 1.0, 1.0, 1.0]}, {"minimum_eV": -0.03, "height_A": 2.07, "nearest_neighbours_A": {"Se": [2.76, 2.77], "In": [3.14, 3.25, 3.25, 3.28]}}, {"hop": "climbed", "top_eV": 0.68, "images_height_A": [2.07, 2.01, 1.27, 1.05, 0.89, 0.77, 1.02], "images_eV": [-0.03, 0.03, 0.68, 0.53, 0.16, -0.02, -0.05], "images_cell_moment_muB": [1.0, 1.0, 1.0, 1.0, 1.0, 1.0, 1.0]}, {"minimum_eV": -0.05, "height_A": 1.02, "nearest_neighbours_A": {"Se": [2.81, 2.89, 3.02], "In": [2.95, 3.11, 3.29, 3.39]}}, {"hop": "climbed", "top_eV": 0.51, "images_height_A": [1.02, 0.83, 0.97, 1.12, 1.15], "images_eV": [-0.05, -0.02, 0.15, 0.51, 0.46], "images_cell_moment_muB": [1.0, 1.0, 1.0, 1.0, 1.0]}, {"minimum_eV": 0.46, "height_A": 1.15, "nearest_neighbours_A": {"Se": [2.86, 2.96, 2.96], "In": [3.04, 3.04, 3.07]}}, {"hop": "climbed", "top_eV": 0.67, "images_height_A": [1.15, 0.88, 0.66, 0.57, 0.49, 0.33, 0.15, -0.24], "images_eV": [0.46, 0.55, 0.67, 0.65, 0.25, 0.18, 0.18, 0.11], "images_cell_moment_muB": [1.0, 1.0, 1.0, 1.0, 1.0, 1.0, 1.0, 1.0]}, {"minimum_eV": 0.11, "height_A": -0.24, "nearest_neighbours_A": {"Se": [2.96, 3.07, 3.07, 3.12, 3.12], "In": [3.02, 3.02, 3.12, 3.16, 3.22, 3.23]}}, {"hop": "climbed", "top_eV": 0.31, "images_height_A": [-0.24, -0.22, -0.48, -0.62, -0.5, -0.83, -1.09, -1.6, -1.86], "images_eV": [0.11, 0.19, 0.31, 0.1, -0.03, -0.49, -0.69, -0.99, -1.29], "images_cell_moment_muB": [1.0, 1.0, 1.0, 1.0, 1.0, 1.0, 1.0, 1.0, 1.0]}, {"minimum_eV": -1.29, "height_A": -1.86, "nearest_neighbours_A": {"Se": [2.7, 2.7, 2.71], "In": [3.07, 3.49]}}, {"hop": "climbed", "top_eV": 0.24, "images_height_A": [-1.86, -1.86, -1.97, -2.91, -3.47, -3.93, -4.05, -3.79, -3.62], "images_eV": [-1.29, -1.29, -0.67, -0.03, 0.01, -0.04, -0.04, 0.24, 0.08], "images_cell_moment_muB": [1.0, 1.0, 1.0, 1.0, 1.0, 1.0, 1.0, 1.0, 1.0]}, {"minimum_eV": 0.08, "height_A": -3.62, "nearest_neighbours_A": {"Se": [2.67, 2.69, 2.72], "In": [3.0, 3.4]}}], "crosses_this_far_from_the_axis_A": 2.1, "higher_paths_tops_eV": [0.79, 0.89]}, "structures": {"about": "Cartesian positions in Å, from r²SCAN+rVV10, of the guest and of 24 of the sheet's atoms about its way.", "cell": [[16.03, 0.0, 0.0], [-8.015, 13.882, 0.0], [0.0, 0.0, 19.0]], "empty": ["In -1.70 0.98 1.35", "In -1.94 1.12 -1.46", "Se 0.00 0.00 -2.88", "Se -1.94 3.34 2.62", "Se -2.00 3.47 -2.66", "In 0.00 -1.97 1.35", "In 0.00 -2.24 -1.46", "Se 1.92 -3.35 2.62", "Se 2.01 -3.47 -2.66", "In 1.70 0.98 1.35", "In 1.94 1.12 -1.46", "Se 3.86 0.01 2.62", "Se 4.01 0.00 -2.66", "In 0.00 4.62 1.38", "In 0.00 4.64 -1.40", "Se 1.94 3.34 2.62", "Se 2.00 3.47 -2.66", "In 4.00 -2.31 1.38", "In 4.02 -2.32 -1.40", "Se -3.86 0.01 2.62", "Se -4.01 0.00 -2.66", "In -4.00 -2.31 1.38", "Se -1.92 -3.35 2.62", "Se -2.01 -3.47 -2.66"], "landing_from_above": ["Y 0.01 1.40 3.24", "In -2.03 0.79 1.15", "In -2.08 1.14 -1.62", "Se 0.00 0.01 -2.78", "Se -1.95 3.33 2.68", "Se -2.02 3.53 -2.78", "In 0.00 -1.58 1.74", "In 0.00 -2.11 -1.11", "Se 1.97 -3.35 2.69", "Se 1.93 -3.39 -2.50", "In 2.03 0.79 1.14", "In 2.09 1.15 -1.62", "Se 4.08 0.01 2.66", "Se 4.10 -0.07 -2.83", "In 0.00 4.59 1.34", "In 0.00 4.58 -1.46", "Se 1.95 3.33 2.68", "Se 2.02 3.53 -2.78", "In 4.03 -2.33 1.43", "In 4.03 -2.29 -1.37", "Se -4.09 0.01 2.66", "Se -4.10 -0.07 -2.83", "In -4.03 -2.33 1.43", "Se -1.96 -3.35 2.69", "Se -1.93 -3.39 -2.49"], "landing_from_below": ["Y 0.37 2.20 -3.67", "In -1.81 0.73 1.39", "In -2.18 1.00 -1.44", "Se -0.33 -0.29 -3.03", "Se -1.87 3.23 2.45", "Se -1.85 3.47 -2.75", "In 0.03 -1.69 1.58", "In 0.00 -2.29 -1.21", "Se 1.95 -3.41 2.67", "Se 1.99 -3.44 -2.55", "In 1.97 0.68 1.63", "In 1.67 1.30 -1.13", "Se 4.17 -0.09 2.92", "Se 3.75 0.13 -2.50", "In 0.13 4.49 1.31", "In 0.22 4.79 -1.47", "Se 2.02 3.26 2.63", "Se 2.15 4.18 -3.27", "In 4.05 -2.33 1.53", "In 3.94 -2.21 -1.27", "Se -4.04 -0.02 2.66", "Se -4.18 -0.07 -2.82", "In -4.01 -2.34 1.41", "Se -1.93 -3.35 2.66", "Se -1.98 -3.45 -2.57"], "top_of_the_path": ["Y 1.15 0.66 1.20", "In -1.92 1.03 1.76", "In -2.29 1.30 -1.07", "Se -0.19 -0.11 -2.00", "Se -2.04 3.52 2.79", "Se -2.06 3.41 -2.70", "In -0.07 -2.18 1.76", "In -0.02 -2.63 -1.07", "Se 2.03 -3.53 2.79", "Se 1.92 -3.49 -2.70", "In 3.69 2.13 0.23", "In 2.04 1.18 -1.80", "Se 3.75 0.03 2.24", "Se 4.12 -0.09 -2.87", "In -0.16 4.61 1.29", "In -0.07 4.62 -1.50", "Se 1.90 3.24 2.24", "Se 1.98 3.62 -2.87", "In 3.91 -2.44 1.29", "In 3.97 -2.37 -1.50", "Se -4.07 -0.05 2.83", "Se -4.03 -0.02 -2.59", "In -4.03 -2.33 1.49", "Se -2.08 -3.51 2.83", "Se -2.03 -3.48 -2.59"]}, "notes_on_the_results": {"doubts": ["The finer k-mesh moved r²SCAN+rVV10's barrier from 0.68 to 0.81 eV, so it probably depends on the cell's size too."]}, "run_times": ["relaxation with r²SCAN+rVV10 in our DFT code (4 atoms): 9 s on 8 vCPUs (AMD EPYC).", "starting structures, relaxed by the learned potential PET-MAD-S 1.6 (63 atoms): 28 s on 4 vCPUs (AMD EPYC).", "r²SCAN+rVV10 relaxations in our DFT code, with searches for lower electronic states, 34 runs (63 to 64 atoms): 47 to 666 s each on 16 vCPUs (AMD EPYC, Intel Xeon, Intel Xeon 6975P-C).", "a search for resting places and paths, by the learned potential PET-MAD-S 1.6 (64 atoms): 1,466 s on 8 vCPUs (AMD EPYC).", "r²SCAN+rVV10 climbing elastic band in our DFT code, with a search for lower electronic states at its top, 14 runs (64 atoms): 529 to 5,991 s each on 16 vCPUs (AMD EPYC, Intel Xeon).", "single points in our DFT code, with searches for lower electronic states, by r²SCAN+rVV10, rev-vdW-DF2, RPBE, 8 runs (1 to 64 atoms): 77 to 1,208 s each on 16 vCPUs (AMD EPYC, AMD EPYC 9755, Intel Xeon 6975P-C, Intel Xeon Platinum 8375C).", "HSE06+rVV10 single point in our DFT code, started from r²SCAN+rVV10's, with searches for lower electronic states, 3 runs (64 atoms): 29 to 55 s each on one H100.", "single points in our DFT code, with searches for lower electronic states, by r²SCAN+rVV10 (63 atoms): 112 s on 16 vCPUs (Intel Xeon 6975P-C).", "HSE06+rVV10 single point in our DFT code, started from r²SCAN+rVV10's, with searches for lower electronic states, 2 runs (1 to 63 atoms): 18 to 25 s each on one H200.", "r²SCAN+rVV10 relaxation of the solid metal in our DFT code (2 atoms): 39 s on 8 vCPUs (AMD EPYC)."]}